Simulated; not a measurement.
{"formula": "CsLuZnSe3", "space_group": "Cmcm", "property": "relaxed structure and formation energy", "method": {"name": "r²SCAN+rVV10", "program": "dft"}, "notes": ["A learned potential took the relaxation's first steps, and DFT finished it. No distortion of lower symmetry was looked for, except any that an order of spins or orbitals brings, so the crystal may be unstable against one.", "The hull is built from a list of measured and predicted phases of these elements, in the same method. Most of those were relaxed by a learned potential and then loosely by DFT, which in a few left the potential's cell as it was.", "A label such as Se1 counts that element's sites, in the structure's order.", "The formation energy is relative to bcc Cs, hcp Lu (ferromagnetic in r²SCAN+rVV10, unlike the real metal; the moments lower that metal by about 25 meV per Lu atom), hcp Zn and trigonal Se.", "Our list of phases has no other structure of this formula, so none was compared.", "The gap in r²SCAN+rVV10 is typically 20 to 30% too narrow, by our tests."], "values": {"formation_energy_eV_per_atom": -1.624, "energy_above_hull_meV_per_atom": 0, "cohesive_energy_eV_per_atom": 4.15, "band_gap_eV": 2.57, "gap_is_direct": false, "least_direct_gap_eV": 2.64, "density_g_per_cm3": 5.88, "volume_Å3_per_atom": 28.72, "magnetic_order": "none", "dimensions_of_bonding": 3, "is_polar": false, "nearest_neighbours_Å": {"Zn–Se": 2.42, "Lu–Se": 2.81, "Cs–Se": 3.6}, "neighbours": {"Cs": "8 Se (2 at 3.60, 4 at 3.67 and 2 at 3.81 Å)", "Lu": "6 Se at 2.81 Å [LuSe₆ octahedron]", "Zn": "4 Se (2 at 2.42 and 2 at 2.52 Å) [ZnSe₄ tetrahedron, angles 107 to 120°]", "Se1": "2 Zn at 2.52 Å (107° apart), 2 Lu at 2.81 Å and 2 Cs at 3.60 Å", "Se2": "1 Zn at 2.42 Å, 2 Lu at 2.81 Å and 3 Cs (2 at 3.67 and 1 at 3.81 Å)"}, "shortest_distances_of_other_pairs_Å": {"Lu–Zn": 3.43, "Cs–Zn": 3.99}, "lowest_mixture_of_other_formulas": [{"formula": "CsLuSe2", "space_group": "P6_3/mmc", "share_of_atoms": 0.667, "formation_energy_eV_per_atom": -1.973, "structure_is_by_analogy": true}, {"formula": "ZnSe", "space_group": "F-43m", "share_of_atoms": 0.333, "formation_energy_eV_per_atom": -0.828, "structure_is_from": "the Materials Project"}], "energy_above_that_mixture_meV_per_atom": -32}, "structure": {"cell": {"a": 4.063, "b": 15.814, "c": 10.725}, "sites": [["Cs", "4c", 0, 0.2582, 0.25], ["Lu", "4a", 0, 0, 0], ["Zn", "4c", 0, 0.5407, 0.25], ["Se", "4c", 0, 0.946, 0.25], ["Se", "8f", 0, 0.3825, 0.5547]], "relaxed_in": "r²SCAN+rVV10", "before_relaxation": {"source": "a calculated one, made by putting other elements into a structure from the Materials Project or the Crystallography Open Database and relaxing it with the learned potential PET-OMat", "space_group": "Cmcm", "cell": {"a": 4.137, "b": 16.194, "c": 10.859}, "sites": [["Cs", "4c", 0, 0.2565, 0.25], ["Lu", "4a", 0, 0, 0], ["Zn", "4c", 0, 0.5376, 0.25], ["Se", "4c", 0, 0.9447, 0.25], ["Se", "8f", 0, 0.3859, 0.5558]]}}, "notes_on_the_results": {"notes": ["Through its 6 Se, Lu shares edges with 2 Lu and 4 Zn, and corners with 2 Lu (Lu–Se–Lu 145°). Through its 4 Se, Zn shares edges with 4 Lu, and corners with 2 Zn (Zn–Se–Zn 107°). That count leaves out Cs.", "The relaxed crystal is itself among the listed phases, one built by analogy with a form of CsTmZnSe₃.", "No moments survive from a start with parallel spins.", "The band gap is indirect, from Γ to the zone-boundary point k = (0, 1, 0). The least direct gap lies at Γ. Here k is in the reciprocal axes of the conventional cell."], "on_the_method": {"known_error": "On compounds with a large volume per atom in our tests, it missed measured formation enthalpies by 0.06 eV per atom and volumes by 1.7% on average. Its competing phases and elements may have used any of our builds. Put on one zero, their energies agreed within 0.13 meV per atom in nine of ten, but about one magnetic run in fifty ended in another state."}}, "run_times": {"relaxation_and_ground_state": ["r²SCAN+rVV10 single point, 2 runs (12 atoms): 24 s (120 k-points) and 31 s (48 k-points, spin-polarised) on 4 vCPUs (Intel Xeon).", "r²SCAN+rVV10 relaxation (12 atoms, 48 k-points, 6 steps): 11 s on 16 vCPUs (Intel Xeon).", "r²SCAN+rVV10 single point with band energies (12 atoms, 48 k-points, bands at 52 k-points): 16 s on 16 vCPUs (Intel Xeon).", "r²SCAN+rVV10 single point with band energies (12 atoms, 48 k-points, bands at 8 k-points): 18 s on 4 vCPUs (Intel Xeon).", "Together these used 12 vCPU-minutes."]}}